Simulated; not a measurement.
{"material": "amorphous La₅₆Hf₄₄ oxynitride with 13% N", "nominal_atomic_percent": {"Hf": 16.83, "La": 21.41, "N": 8.03, "O": 53.73}, "how_its_cells_were_made": "The learned potential PET-MAD-S 1.6 cooled 6 melts of about 101 atoms (starting temperature 4400 to 4500 K) at 97 to 99 K/ps, with its pressure corrected to DFT's, to 45% of their starting temperature, and then to 300 K in a few ps. VASP, in r²SCAN+rVV10 without spin, then relaxed each glass's atoms and volume at 0 K. Springs kept the hot anions from pairing. So fast a quench leaves more disorder than a real glass has, and the composition may really crystallise or unmix.", "cell": "Number 6 of 6. One cell's values scatter about the glass's.", "atoms_in_the_cell": {"Hf": 17, "La": 22, "N": 8, "O": 55}, "structure": {"method": "A learned potential's quench, last relaxed in r²SCAN+rVV10 by our DFT code.", "cubic_cell_side_angstrom": 11.678, "positions_angstrom": {"Hf": [[0.85, 0.7, 5.16], [6.29, 1.84, 3.31], [6.32, 7.48, 6.26], [7.71, 6.24, 11.44], [11.24, 10.38, 7.66], [2.92, 3.5, 2.4], [11.62, 5.77, 5.31], [6.3, 3.89, 8.31], [3.53, 3.36, 10.12], [4.03, 0.87, 0.85], [9.73, 5.84, 2.16], [4.94, 6.87, 9.01], [9.69, 11.63, 4.41], [9.29, 7.99, 5.48], [2.36, 9.3, 11.63], [4.48, 5.83, 0.3], [7.4, 3.35, 11.6]], "La": [[5.54, 9.39, 0.27], [4.1, 1.89, 6.23], [6.88, 11.38, 6.13], [5.74, 0.67, 9.58], [1.96, 0.32, 9.37], [8.93, 3.32, 5.2], [7.94, 8.98, 9.21], [1.03, 7.26, 8.42], [8.19, 9.07, 2.66], [1.62, 6.57, 1.79], [9.06, 1.57, 8.49], [0.73, 9.01, 4.21], [9.46, 5.44, 8.51], [0.6, 3.46, 7.91], [3.56, 5.36, 6.04], [8.59, 0.41, 0.9], [6.18, 5.56, 3.28], [4.23, 10.16, 3.75], [3.71, 9.57, 7.31], [10.77, 8.64, 11.42], [0.61, 0.07, 1.67], [11.33, 3.51, 11.52]], "N": [[5.23, 0.53, 4.6], [11.33, 10.82, 5.62], [3.68, 1.33, 10.63], [11.11, 7.47, 6.28], [9.04, 4.55, 0.63], [6.7, 3.52, 4.31], [5.8, 5.79, 7.54], [5.99, 7.2, 10.85]], "O": [[1.11, 9.04, 1.75], [8.26, 9.68, 0.24], [1.38, 9.91, 8.06], [1.26, 6.63, 4.06], [3.69, 9.81, 10.21], [1.38, 5.37, 6.67], [5.01, 6.68, 4.95], [7.37, 2.26, 1.55], [3.91, 5.44, 2.32], [10.0, 7.73, 3.56], [7.94, 0.52, 3.48], [8.24, 7.67, 7.22], [5.68, 3.12, 10.15], [5.7, 9.36, 5.69], [1.57, 2.86, 9.9], [8.13, 3.74, 7.47], [10.7, 1.42, 0.57], [1.14, 4.3, 1.85], [1.15, 7.95, 10.73], [8.02, 6.86, 1.76], [6.23, 1.94, 7.58], [6.23, 4.94, 0.76], [3.99, 3.6, 8.0], [7.66, 7.0, 4.75], [3.56, 7.66, 0.65], [10.22, 4.96, 3.9], [11.04, 1.5, 4.16], [10.59, 4.38, 6.5], [7.99, 1.69, 10.6], [3.83, 5.53, 10.07], [7.55, 4.81, 9.9], [2.76, 9.16, 5.23], [11.67, 5.49, 9.22], [4.07, 0.1, 7.85], [11.05, 6.67, 1.03], [4.71, 2.32, 2.11], [1.73, 1.55, 6.73], [0.99, 10.75, 11.2], [5.79, 8.53, 8.16], [5.88, 0.08, 0.33], [10.32, 9.22, 9.0], [3.09, 3.49, 4.44], [8.7, 9.88, 5.09], [2.24, 1.69, 1.62], [3.47, 10.64, 1.29], [10.34, 3.24, 9.34], [7.63, 11.13, 8.47], [3.42, 4.03, 0.32], [3.3, 7.26, 7.86], [10.15, 10.76, 2.59], [1.84, 11.39, 3.83], [8.93, 1.04, 6.04], [5.93, 9.11, 2.47], [11.23, 0.47, 8.43], [9.1, 7.18, 10.38]]}}, "density": {"method": "The volume that VASP's r²SCAN+rVV10 gave after the learned potential's quench.", "known_error": "It was 4% from the measured density (root mean square) in 45 oxide glasses and dense films.", "g_per_cm3": 7.39}, "thermal_conductivity": {"method": "Calculated by the harmonic theory of Allen and Feldman, in r²SCAN+rVV10 without spin, by our plane-wave PAW DFT code. That relaxed the cell's atoms again at its volume, to 0.003 eV/Å, and found its force constants by perturbation theory, at 500 eV and Γ. They were interpolated to 4×4×4 wavevectors, with the long-ranged forces of the Born charges. A mode's diffusivity sums its couplings to the others by the heat flux, and we gave that sum's delta function a Gaussian's standard deviation of 0.86 meV, which is four spacings of the lower half of the modes. The modes have Bose–Einstein statistics, and the structure is frozen at every temperature. Anharmonicity, the long free paths of sound waves, any electrons' heat and a film's interfaces are left out.", "known_error": "It usually reads low, and it failed its check on films. For about 55 bulk oxide glasses at room temperature, it gave a median 0.8 of the measured value, and 0.65 to 1.1 for eight in ten. About a quarter of those were measured as diffusivities, which we multiplied by our own heat capacities. For 19 oxide and nitride films the median was 0.8 too, but that range was 0.5 to 1.6, and it predicted the changes between one laboratory's films no better than assuming none. In–Zn and In–Ga–Zn oxides read 0.45 to 0.75, and no oxide of Hf or Zr could be checked. Other temperatures are nearly unchecked, and the cold values can be much lower still, as Si₃N₄'s was at 100 K.", "at_300_k_w_per_m_k": 0.693, "along_x_y_and_z_at_300_k_w_per_m_k": [0.726, 0.676, 0.676], "by_temperature_w_per_m_k": {"100 K": 0.393, "150 K": 0.513, "200 K": 0.596, "250 K": 0.654, "300 K": 0.693, "400 K": 0.74, "500 K": 0.765, "600 K": 0.78}}, "dielectric_response": {"method": "Perturbation theory in r²SCAN+rVV10 by our DFT code, on a shifted 2×2×2 mesh, with the ions' part from the harmonic modes at Γ. One soft mode can dominate that part in a cell.", "known_error": "These weren't themselves checked against measurements. In 356 oxide cells both constants were a median 2% above those of a method in VASP, whose static constant erred by about 25% against measured oxides. That one was 1.6 to 1.8 times too high for five of nine films with much La or Zr, and only 0.4 to 0.6 of the four highest measured constants, those of Nb₂O₅, SrTa₂O₆, LaLuO₃ and a bismuth borate.", "electronic_dielectric_constant": 4.5, "static_dielectric_constant": 22.0, "mean_born_charges_e": {"Hf": 4.49, "La": 4.13, "N": -3.09, "O": -2.59}}, "run_times": ["r²SCAN+rVV10 relaxation, perturbation theory with a field and Allen–Feldman sums in our DFT code (102 atoms): 898 s on 16 vCPUs (AMD EPYC)."]}